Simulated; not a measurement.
{"title": "Diffusion of Ge through Hf, by vacancies", "series": ["Ge in elemental metals, on the host's site", "Guests in Hf, on the host's site"], "method": "Plane-wave PAW DFT in our DFT code, in a neutral periodic cell of the ideal crystal, of fixed size, at 0 K, with no zero-point energy or spin–orbit coupling. The learned potential PET-MAD-S 1.6 proposed starting structures, and gives none of the values. r²SCAN relaxed them with quicker settings: a 2×2×2 k-mesh, a smearing of 0.2 eV, coarser grids, larger cores for a host's late metals, and plane waves that fade out around 390 eV. r²SCAN's energies are single points at those structures, on a 5×5×5 mesh (interpolated from a coarser one) with that cutoff at 390 eV and a search for lower electronic and magnetic states, and are extrapolated from a smearing of 0.1 eV to none. PBEsol, RPBE and optB86b-vdW gave single points on the coarse mesh, with spin only where r²SCAN has moments and with those structures stretched to each one's own lattice, and take r²SCAN's correction for the mesh.", "search": "The potential found 8 forms and tried 43 paths between them. r²SCAN then made 9 relaxations, screened the saddles that could matter by single points, and made 4 climbing-image elastic bands, from bent starts. No saddle's vibrations were calculated. The search allows one vacancy, within 5.7 Å of the guest, and at most one host atom on a wrong site, so it leaves out clusters of vacancies. This is diffusion through the perfect lattice, while in a real film grain boundaries are often much faster.", "definitions": "The migration barrier is the highest saddle of the lowest path found on which the guest can travel without end, over the defect's lowest form. The pair has to travel as a whole, so the vacancy must also get round the guest, or leave it and come back. A binding energy is positive where the two attract. The activation energies are the highest saddle over the lone guest on its site, with and without the cost of making the vacancy, and hold at low temperature while few guests are paired. But where a vacancy costs less than the binding energy, most guests on these sites are paired in equilibrium, so the one with equilibrium vacancies counts from the pair, and equals the migration barrier. Clusters aren't allowed for. A guest that prefers another sort of site has to pay that difference too. A removed host atom joins the host. A relaxation volume is by how much the defect would swell the crystal at a fixed shape (which the bulk modulus also assumes), and directions are on the conventional cell's three axes.", "known_errors": "Against measurements, the main method's activation energies were 7% off on average (0.23 eV, and at worst 32% too low, for Pt in Pt) for self-diffusion in 9 metals, and 6% off on average (0.22 eV, and at worst 17% too high, for Al in Zr) for 14 solutes in Ni, W, Ti and Zr. Differences between guests in one host were off by 0.28 eV, which is 74% of their mean size, and 10 of the 11 over 0.3 eV had the right sign. That misses our mark for the differences. The barrier wasn't checked apart from the other terms. In tests, a final mesh 1.6 times as dense moved 9 barriers by 0.01 eV on average (0.4% of their size, and 0.03 eV at most), and 21 vacancies' formation energies by 0.03 eV on average (1.4% of their size, and 0.13 eV at most). Cells of twice the size moved 14 barriers by 0.09 eV on average (3.0% of their size, and 0.39 eV at most), and 12 vacancies' formation energies by 0.07 eV on average (2.3% of their size, and 0.29 eV at most). VASP in our DFT code's place moved 7 barriers by 0.01 eV on average (0.3% of their size, and 0.02 eV at most), and 4 vacancies' formation energies by 0.01 eV on average (0.3% of their size, and 0.02 eV at most). The search can miss a lower path or form. Of 53 routes that a test searched again, twice as hard and with other potentials, 4 ended with a saddle or a resting form over 0.1 eV lower, and 2 with one that much higher, by up to 23% of the barrier. Binding energies are less sure in proportion. The denser mesh moved 7 of them by 0.03 eV on average (9% of their size, and 0.06 eV at most), and the larger cells moved 10 by 0.04 eV (10%, and 0.14 eV at most).", "host": {"name": "Hf", "structure": "hexagonal close-packed", "space_group": "P6_3/mmc (194)", "r²SCAN lattice constants, Å": [3.199, 3.199, 5.047], "r²SCAN bulk modulus, GPa": 110, "supercell": "96 sites, at least 12.79 Å from their images"}, "values": {"migration barrier, eV": {"r²SCAN": 0.86, "PBEsol": 0.89, "RPBE": 0.74, "optB86b-vdW": 0.81}, "vacancy's formation energy, eV": {"r²SCAN": 2.52, "PBEsol": 2.35, "RPBE": 2.24, "optB86b-vdW": 2.32}, "activation energy with equilibrium vacancies, eV": {"r²SCAN": 3.19, "PBEsol": 3.11, "RPBE": 2.84, "optB86b-vdW": 2.99}, "binding energy of the lowest pair, eV": {"r²SCAN": 0.19, "PBEsol": 0.12, "RPBE": 0.15, "optB86b-vdW": 0.13}, "activation energy at a fixed concentration of vacancies, eV": {"r²SCAN": 0.67, "PBEsol": 0.76, "RPBE": 0.59, "optB86b-vdW": 0.67}, "r²SCAN binding energy of a pair 5.54 Å apart, partly with the quicker settings, eV": -0.03, "the path's highest hop that moves the guest": {"in which": "the guest moves 3.27 Å", "its top over the lowest pair, eV": {"r²SCAN": 0.86, "PBEsol": 0.89, "RPBE": 0.72, "optB86b-vdW": 0.81}}, "directions": "That barrier is for travel within the (0 0 1) plane or any equivalent. A vacancy that goes further than 5.7 Å from the guest wasn't tried, and might open more directions at that barrier.", "migration barrier in all three dimensions (an upper bound), eV": {"r²SCAN": 1.07, "PBEsol": 1.05, "RPBE": 0.88, "optB86b-vdW": 0.97}, "agreement": "r²SCAN, PBEsol, RPBE and optB86b-vdW put the migration barrier from 0.74 to 0.89 eV, a spread of 17% of r²SCAN's value."}, "rates": {"about": "Each is log₁₀ of a rate in s⁻¹, as ν exp(−E/kT) with that functional's energy. ν is 2.3 THz, the frequency in a sine-shaped well of the limiting hop's r²SCAN height, length and mass. That leaves out the entropy and the number of equivalent hops, which can add two or more decades, and an error of 0.1 eV is 0.75 decades at 400 °C.", "one pair's passages over the highest saddle": {"100 °C": {"r²SCAN": 0.8, "PBEsol": 0.4, "RPBE": 2.4, "optB86b-vdW": 1.5}, "400 °C": {"r²SCAN": 6.0, "PBEsol": 5.7, "RPBE": 6.8, "optB86b-vdW": 6.3}, "800 °C": {"r²SCAN": 8.3, "PBEsol": 8.2, "RPBE": 8.9, "optB86b-vdW": 8.6}}, "one guest atom's, with equilibrium vacancies": {"100 °C": {"r²SCAN": -30.7, "PBEsol": -29.7, "RPBE": -25.9, "optB86b-vdW": -28.1}, "400 °C": {"r²SCAN": -11.5, "PBEsol": -11.0, "RPBE": -8.9, "optB86b-vdW": -10.0}, "800 °C": {"r²SCAN": -2.6, "PBEsol": -2.3, "RPBE": -1.0, "optB86b-vdW": -1.7}}}, "the lowest form, in r²SCAN": {"form": "The guest is on a site of Hf, 0.01 Å from its centre. Empty site: Hf (3.1 Å from the guest).", "guest's nearest atoms' distances, Å": {"Hf": [3.01, 3.01, 3.01, 3.05, 3.05, 3.07, 3.07, 3.15, 3.15, 3.19, 3.19]}, "guest's moment, μB": 0.0, "relaxation volume, Å³": -17.8, "atoms around the guest (x y z from it, Å)": "Hf -1.43 -0.97 2.47; Hf 0.12 1.73 2.47; Hf 1.57 -0.90 -2.41; Hf -1.55 -0.89 -2.47; Hf 0.00 1.79 -2.47; Hf 1.49 -2.68 0.11; Hf 3.07 0.05 0.11; Hf -3.15 0.03 0.03; Hf -1.60 2.71 0.03; Hf 1.61 2.76 -0.01; Hf -1.58 -2.77 -0.01"}, "the highest saddle, in r²SCAN": {"on a hop in which": "the guest moves 3.27 Å", "guest's nearest atoms' distances, Å": {"Hf": [2.72, 2.86, 2.86, 2.91, 3.3, 3.32, 3.32, 3.33]}, "guest's moment, μB": 0.0, "relaxation volume, Å³": -11.8, "atoms around the guest (x y z from it, Å)": "Hf 0.01 2.72 -0.01; Hf 0.02 -1.25 2.56; Hf 0.02 -1.25 -2.57; Hf 0.02 -2.91 0.00; Hf -1.60 1.58 2.42; Hf -1.60 1.58 -2.44; Hf 1.63 1.58 2.43; Hf 1.63 1.58 -2.44"}, "path": {"about": "Energies here are r²SCAN's with the quicker settings, over form A, which is the lowest with the final ones. These hops can be repeated without end, and each round advances the guest by 2.77 Å along [1 2 0] on average.", "forms": {"A": {"energy, eV": 0.0, "form": "The guest is on a site of Hf, 0.01 Å from its centre. Empty site: Hf (3.1 Å from the guest)."}, "B": {"energy, eV": 0.02, "form": "The guest is on a site of Hf, 0.04 Å from its centre. Empty site: Hf (3.2 Å from the guest)."}}, "hops": [{"from": "A", "to": "B", "in which": "an atom of Hf moves 2.9 Å", "top, eV": 0.81}, {"from": "B", "to": "B", "in which": "the guest moves 3.27 Å", "top, eV": 0.88}, {"from": "B", "to": "B", "in which": "an atom of Hf moves 2.84 Å", "top, eV": 0.57}, {"from": "B", "to": "A", "in which": "an atom of Hf moves 2.9 Å", "top, eV": 0.81}]}, "run_times": ["r²SCAN relaxation of the perfect supercell, in our DFT code (96 atoms): 105 s on 16 vCPUs (AMD EPYC).", "r²SCAN single points at the full cutoff, on the fine mesh with a search for lower electronic states, and on the coarse mesh, in our DFT code, 2 runs (95 to 96 atoms): 1,105 to 1,167 s each on 32 vCPUs (AMD EPYC).", "single points in PBEsol, RPBE, optB86b-vdW, in our DFT code, 2 runs (95 to 96 atoms): 333 to 343 s each on 8 vCPUs (AMD EPYC).", "relaxations of a reference crystal or molecule in each functional, in our DFT code, 4 runs (2 to 8 atoms): 8 to 17 s each on 8 vCPUs (AMD EPYC).", "a search for forms and paths with the learned potential PET-MAD-S 1.6, which only proposes structures (95 atoms): 253 s on 8 vCPUs (Intel Xeon).", "a stretch of the search for the lowest path, which is many r²SCAN relaxations and elastic bands, in our DFT code (95 atoms): 164 s on one H100.", "r²SCAN single points at the full cutoff, on the fine mesh with a search for lower electronic states, and on the coarse mesh, in our DFT code, 6 runs (95 to 96 atoms): 52 to 72 s each on one H100.", "single points in PBEsol, RPBE, optB86b-vdW, in our DFT code, 2 runs (95 to 96 atoms): 14 to 55 s each on one H100.", "a search for single sites' forms with the learned potential PET-MAD-S 1.6, which only proposes structures, 2 runs (95 to 96 atoms): 70 to 109 s each on 4 vCPUs (AMD EPYC).", "r²SCAN relaxations of one site, in our DFT code, 2 runs (95 to 96 atoms): 364 to 413 s each on 8 vCPUs (AMD EPYC, AMD EPYC 9755)."]}